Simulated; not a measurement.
{"series": "Loss of Cl from MCl2(acac) as a radical, in the gas", "what_changes": "the central atom, M", "about": "These values are gathered from the members' own records, and the series may have further members that aren't given here. A pair of members is compared in the methods that have both. The methods disagree on it if two put it in opposite orders, each by more than any stated margin, and it's otherwise too close to tell if one is within that margin. Signs are counted likewise. A percentage is null where the mean size is within the margin. Agreement between methods doesn't show that they're right.", "quantities": [{"quantity": "the reaction's enthalpy at 298 K, in kJ/mol", "methods_and_checks": ["Single points, in Gaussian bases, on PBE0-D3(BJ) structures, with shared vibrational and spin–orbit terms. CCSD(T) is in a triple-zeta basis, with MP2's correction to quadruple zeta. A member may never have been made. The check that follows covers only the members that are marked as within it. On 36 measured main-group bond enthalpies (nearly all to H, halogens or alkyls, and none of them to Ga or In), ωB97M-V is off by a mean of 10 kJ/mol (3.1%), and passes the marks that were set beforehand."], "members": [{"member": "BCl2(acac)", "ωB97M-V": 328.8, "PBE0-D3(BJ)": 319.5, "r²SCAN-D4": 320.7, "ωB97M(2)": 330.5, "CCSD(T)": 315.2}, {"member": "AlCl2(acac)", "ωB97M-V": 538.7, "PBE0-D3(BJ)": 513.9, "r²SCAN-D4": 518.3, "ωB97M(2)": 524.6, "CCSD(T)": 522.0}, {"member": "GaCl2(acac)", "ωB97M-V": 438.6, "PBE0-D3(BJ)": 432.9, "r²SCAN-D4": 432.6, "ωB97M(2)": 439.7, "CCSD(T)": 440.2}, {"member": "InCl2(acac)", "ωB97M-V": 392.1, "PBE0-D3(BJ)": 383.2, "r²SCAN-D4": 382.2, "ωB97M(2)": 389.4, "CCSD(T)": 384.5}], "agreement": {"margin": 4.0, "all methods": {"on_each_member's_sign": {"agree": 4, "disagree": 0}, "on_each_pair's_order": {"agree": 6, "disagree": 0}}, "PBE0-D3(BJ) against ωB97M-V": {"on_each_member's_sign": {"agree": 4, "disagree": 0}, "on_each_pair's_order": {"agree": 6, "disagree": 0}, "mean_difference": -12.2, "mean_absolute_difference_as_percent_of_the_mean_size": 2.9, "mean_absolute_difference_in_changes_between_members_as_percent_of_their_mean_size": 8.5}, "r²SCAN-D4 against ωB97M-V": {"on_each_member's_sign": {"agree": 4, "disagree": 0}, "on_each_pair's_order": {"agree": 6, "disagree": 0}, "mean_difference": -11.1, "mean_absolute_difference_as_percent_of_the_mean_size": 2.6, "mean_absolute_difference_in_changes_between_members_as_percent_of_their_mean_size": 6.7}, "ωB97M(2) against ωB97M-V": {"on_each_member's_sign": {"agree": 4, "disagree": 0}, "on_each_pair's_order": {"agree": 6, "disagree": 0}, "mean_difference": -3.5, "mean_absolute_difference_as_percent_of_the_mean_size": 1.2, "mean_absolute_difference_in_changes_between_members_as_percent_of_their_mean_size": 7.6}, "CCSD(T) against ωB97M-V": {"on_each_member's_sign": {"agree": 4, "disagree": 0}, "on_each_pair's_order": {"agree": 6, "disagree": 0}, "mean_difference": -9.08, "mean_absolute_difference_as_percent_of_the_mean_size": 2.3, "mean_absolute_difference_in_changes_between_members_as_percent_of_their_mean_size": 9.0}}}, {"quantity": "the length of the bond that breaks, in Å", "methods_and_checks": ["Relaxed in PBE0-D3(BJ), in the DFT code. On 33 measured gas-phase bond lengths, PBE0-D3(BJ) is off by a mean of 0.009 Å (0.5%), and passes the marks that were set beforehand."], "members": [{"member": "BCl2(acac)", "PBE0-D3(BJ)": 1.838}, {"member": "AlCl2(acac)", "PBE0-D3(BJ)": 2.1}, {"member": "GaCl2(acac)", "PBE0-D3(BJ)": 2.13}, {"member": "InCl2(acac)", "PBE0-D3(BJ)": 2.312}]}]}